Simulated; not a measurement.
{"step": "SiHN(CH3)2* → SiN(CH3)2* + H*", "face": "IrSi(011)", "about": "Part of a network of reactions for the thermal atomic layer deposition of IrSi on itself. The slab was cut from the crystal at rev-vdW-DF2's lattice (a = 5.556, b = 3.295, c = 6.265 Å), and is 7.4 Å thick, with its lowest 50% of atoms held and Si outermost. In rev-vdW-DF2 it had the lowest surface energy, by only 1 to 3%, of 38 endings of 9 low-index faces that aren't polar, each in its smallest cell, at chemical potentials midway between those of the film's equilibria with its two neighbouring solids. In rev-vdW-DF2's tests of this slab with Cl, CO and an adatom, a finer k-mesh than the energies' moved an energy of adsorption by up to 0.03 eV (1.6%), and more held layers by 0.07 eV (4.1%), where the percentages are of those energies' mean size.", "method": "Plane-wave PAW DFT in our DFT code. rev-vdW-DF2 made the structures and vibrations, from starts that learned potentials proposed, and r²SCAN+rVV10, optB88-vdW and RPBE are single points on those structures. optB88-vdW is close kin to rev-vdW-DF2, so their agreement shows little, and RPBE has no dispersion, so it binds large fragments too weakly. A star marks what is adsorbed. Each fragment is alone in its cell on a clean face, where a film that grows is crowded and rough. Energies are electronic, with no zero-point energy unless they say so. The slab is Ir48Si48, with its lowest 48 atoms held, in a cell of 1.57 nm² by 25 Å, with a dipole correction. Its k-mesh is 2×2 shifted for structures and 2×2 shifted for energies, which are extrapolated from a Gaussian smearing of 0.2 eV. Each energy had a search for lower electronic states. rev-vdW-DF2's also tested for a magnet, and the other methods have spin only where it found one. Wavenumbers are with the slab held still, so by the reduced mass the stretch of a bond to one of its atoms is too low, by up to about half where that atom is much the lighter. Reactants and products are each at their lowest found, and apart, from runs that aren't among those timed here. Atoms count as bonded within 1.22 times the sum of their covalent radii plus 0.1 Å, and hollows of different stacking aren't told apart.", "search": "The learned potential PET-MAD began 18 scans and 40 guesses with the bonds half made, and refined the lowest, which it also tried at 24 other places. Another learned potential climbed from 32 copies of the lowest tops. DFT tried 4 of the lowest paths, and a lower one may exist. Moves between sites and conformers are taken to be faster than the step. One calculator jumped between all these structures, which is the likely cause of any warning on its trajectory's energy.", "known_errors": ["Against 15 barriers of small molecules on Ru, Rh, Ir and NiAl, derived from measurements (three are those of functionals that match molecular beams, one of them RPBE), the mean absolute error was 0.41 eV (46% of the mean size) in rev-vdW-DF2, 0.50 (55%) in r²SCAN+rVV10, 0.35 (39%) in optB88-vdW and 0.16 (18%) in RPBE. On average rev-vdW-DF2 put the 7 from the gas 0.56 eV (77%) too low, the 5 splittings on the surface 0.29 eV (31%) too low and the 3 recombinations 0.28 eV (22%) too high. In rev-vdW-DF2, 29 differences between them of over 0.2 eV (0.87 on average) were 58% off, and 86% had the right sign. So rev-vdW-DF2 missed our pass mark (0.2 eV and 25%, with differences under 50% off and 85% right in sign). RPBE met it. Trends between faces are barely tested. No measured case had a halogen, a precursor or a large ligand, or was on Mo or a silicide.", "A random 162 steps were searched again on PET-MAD alone, about three times as hard and from another seed. In rev-vdW-DF2 its top was over 0.1 eV lower (about 14% of a typical barrier) in 24, and that much higher in 11. Only 10 of the lower ones were converged saddles that lead to the products, and those were at most 0.5 eV lower.", "As a test of the program alone, VASP made r²SCAN+rVV10 single points on the same structures for 1099 steps of smaller fragments without spin. Its barriers differed from our DFT code's by a mean 0.004 eV (0.6% of their mean size), and by at most 0.03."], "outcome": "The top is a saddle that was converged on DFT's forces, with a negative curvature along its mode. DFT relaxations from its two sides gave the structures before and after it. Those could stop at 0.05 eV/Å, so either may be a shelf and no true minimum.", "top_above_the_reactants_eV": {"rev-vdW-DF2": 1.03, "r²SCAN+rVV10": 1.16, "optB88-vdW": 1.07, "RPBE": 0.74, "range": "0.42 eV, 42% of their mean size (0.13 eV without RPBE)"}, "reaction_energy_eV": {"rev-vdW-DF2": 0.43, "r²SCAN+rVV10": 0.48, "optB88-vdW": 0.48, "RPBE": 0.5, "range": "0.07 eV, 15% of their mean size (0.05 eV without RPBE)", "signs": "agree"}, "rates": {"about": "By transition-state theory, at kT/h over the highest in free energy of the top and the two sides, with no tunnelling, diffusion or count of equivalent paths. Where two fragments meet, a constant is per site, and is to be multiplied by both coverages. The adsorbate's atoms vibrate harmonically on a rigid slab, with imaginary modes and those under 50 cm⁻¹ raised to that, which understates the entropy of what is loosely bound.", "°C": [200, 300, 400], "forward": {"rev-vdW-DF2_zero_point_change_to_the_top_eV": -0.06, "rev-vdW-DF2_prefactor_over_the_top_at_300_°C_per_s": "5.9e+13", "log10_rate_constant_per_s": {"rev-vdW-DF2": [3.4, 5.3, 6.6], "r²SCAN+rVV10": [2.0, 4.1, 5.6], "optB88-vdW": [3.0, 4.9, 6.3], "RPBE": [6.5, 7.8, 8.8], "range": [4.5, 3.7, 3.2], "range_without_RPBE": [1.4, 1.2, 1.0]}}, "backward": {"rev-vdW-DF2_zero_point_change_to_the_top_eV": -0.01, "rev-vdW-DF2_prefactor_over_the_top_at_300_°C_per_s": "1.7e+13", "log10_rate_constant_per_s": {"rev-vdW-DF2": [7.0, 8.1, 8.8], "r²SCAN+rVV10": [6.1, 7.3, 8.2], "optB88-vdW": [7.1, 8.2, 8.9], "RPBE": [10.8, 11.2, 11.5], "range": [4.7, 3.9, 3.3], "range_without_RPBE": [1.0, 0.9, 0.7]}}}, "in_rev-vdW-DF2": {"apart": {"SiHN(CH3)2*": "N to 1 Si; Si to 2 Ir and 1 Si", "SiN(CH3)2*": "N to 1 Si; Si to 2 Ir and 1 Si", "H*": "H to 1 Ir"}, "along_the_path": {"before": {"eV_against_the_top_on_the_structures_mesh": -0.41, "parting_Si10–H11_Å": 1.5, "bonded": "Si to 2 Ir"}, "top": {"eV_against_the_top_on_the_structures_mesh": 0.0, "parting_Si10–H11_Å": 1.71, "bonded": "Si to 3 Ir and 1 Si; H to 1 Ir"}, "after": {"eV_against_the_top_on_the_structures_mesh": -0.17, "parting_Si10–H11_Å": 2.69, "bonded": "Si to 3 Ir and 2 Si; H to 1 Ir"}}, "at_the_top": {"bonds_to_the_slab_Å": {"Si10–Ir(s)": [2.33, 2.46, 2.66], "Si10–Si(s)": [2.82], "H11–Ir(s)": [1.77]}, "own_bonds_Å": {"C1–N5": 1.46, "N5–C6": 1.45, "N5–Si10": 1.71, "Si10–H11": 1.71}, "bader_charge_e": 0.79, "bader_charges_e": {"C1": 0.33, "N5": -1.45, "C6": 0.35, "Si10": 1.92}, "work_function_eV": {"clean": 4.95, "with_it": 4.34}, "d_band_centre_of_the_bonded_atoms_when_clean_eV": -2.12, "largest_move_of_a_slab_atom_Å": 0.33, "wavenumbers_cm-1": "42 52 62 114 145 206 208 253 285 334 396 477 681 965 979 1051 1076 1122 1160 1274 1396 1419 1421 1433 1444 1457 1468 2894 2898 2939 2947 2989 3019", "structure_Å": "C1 0.00 0.00 3.11; H2 0.64 -0.45 3.89; H3 -1.01 0.17 3.54; H4 -0.09 -0.72 2.29; N5 0.57 1.26 2.64; C6 0.75 2.26 3.67; H7 1.20 3.17 3.25; H8 -0.22 2.53 4.12; H9 1.41 1.89 4.48; Si10 0.97 1.43 0.99; H11 1.86 2.89 1.14; Si(s) 1.95 1.71 -1.65; Ir(s) -0.40 1.28 -0.88; Ir(s) 1.71 -0.47 -0.38; Ir(s) 1.29 3.73 -0.31"}}, "doubts": ["Some of these results are doubtful; see the notes after them."], "notes_on_the_results": {"doubts": ["On a rigid slab the saddle has no imaginary mode, so its lowest one is left out of the rates."]}, "run_times": ["a search for a fragment's poses with the learned potential PET-MAD (107 atoms): 718 s on 16 vCPUs (Intel Xeon).", "a search for a step's saddles with the learned potential PET-MAD (107 atoms): 1,121 s on 16 vCPUs (AMD EPYC).", "rev-vdW-DF2 search for a saddle and its ends in our DFT code, with the learned potential PET-MAD choosing the steps (107 atoms): 1,495 s on 16 vCPUs (AMD EPYC).", "rev-vdW-DF2 relaxation of a slab in our DFT code (96 atoms): 55 s on 16 vCPUs (AMD EPYC).", "rev-vdW-DF2 single point on a slab in our DFT code, with a search for lower electronic states, 3 runs (96 to 107 atoms): 29 to 285 s each on 16 vCPUs (AMD EPYC).", "r²SCAN+rVV10 single point on a slab in our DFT code, with a search for lower electronic states, 2 runs (96 to 107 atoms): 116 to 179 s each on 16 vCPUs (AMD EPYC).", "optB88-vdW single point on a slab in our DFT code, with a search for lower electronic states, 2 runs (96 to 107 atoms): 31 to 68 s each on 16 vCPUs (AMD EPYC).", "RPBE single point on a slab in our DFT code, with a search for lower electronic states, 2 runs (96 to 107 atoms): 21 to 41 s each on 16 vCPUs (AMD EPYC, Intel Xeon).", "searches for saddles and their ends with a learned potential, and not DFT (107 atoms): 23 s on one shared H100.", "rev-vdW-DF2 force constants of an adsorbate by finite differences in our DFT code, 2 runs (107 atoms): 588 to 1,119 s each on 16 vCPUs (AMD EPYC, Intel Xeon)."]}